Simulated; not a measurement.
{"material": "amorphous SiO₂/largely crystalline HfO₂ with an oxide layer of 75% La and 25% Dy", "family": "dipole layers between amorphous silica and largely crystalline hafnia", "design": {"dopant": "La", "codopant": "Dy", "share": 25}, "added_cations_1e14_per_cm2": {"Dy": 1.81, "La": 5.44}, "method": "Learned potentials made this structure. NEP89 quenched the two films, and PET-MAD relaxed them, and then, with every mass set to 25 u, melted the middle of the stack at 5000 K, held it at 3200 K for 4.5 ps, cooled it to 1400 K in 9 ps and then to 100 K, and relaxed it. r²SCAN in our DFT code at 500 eV (PAW, Γ point, dipole correction) then relaxed it for up to 12 steps, towards 0.12 eV/Å. Atoms tagged 0 stayed where the potentials put them, and those tagged 2 moved as one body. The undoped stacks' and crystalline oxides' values were calculated beforehand in our DFT code, with the same PAW files. A threshold shift is the vacuum step of a blank, which is the same stack with a layer of HfO₂, less this stack's. The learned potential is poor for open 4f shells, so it melted Y in place of Dy, and only the DFT relaxation tells the two apart. There Dy is trivalent, with its 4f electrons held in the core, so their levels are left out of the gap.", "check_against_measurements": "This method missed its check: for six elements, differences between mean shifts were 0.32 V off, where 0.25 was allowed and predicting no change gives 0.44. That supports a large change's direction, and not its size. The other quantities are unchecked. Measured with Dy alone, in other stacks: about −0.25 V from a 1 nm cap, of which an unknown share reached the interface (Van Elshocht et al., Journal of Vacuum Science and Technology B 27, 209, 2009).", "limits": "There is no silicon channel, gate metal or fixed charge, and the layer was put at the interface by hand. The potentials have no explicit long-range electrostatics. PET-MAD's energies favour large dipoles more than r²SCAN's do, so it probably exaggerates differences between layers. The slab's free faces can set its gap. The melt's height is fixed by an assumed volume for each oxide, which the added thickness mostly repeats.", "note": "This is one small glass. Its step scatters from glass to glass by 0.6 to 1.2 V, depending on the layer, so only the mean of many is a prediction. A state's shares are as our DFT code divides it among the atoms, and another division would give other shares.", "caution": "Some of these results are doubtful; see the notes after them.", "zero_of_the_shifts": "The blank only adds HfO₂ to HfO₂, which should shift nothing, yet its vacuum step lies 0.26 ± 0.05 V from that of the stack with no layer, for an unknown cause. So the zero of these shifts is unsure by about that much, and those from the blank were mostly more negative than the measured ones.", "threshold_shift_of_all_cells_V": {"mean": -0.62, "standard_error": 0.06, "cells": 127, "mean_from_the_stack_with_no_layer": -0.359}, "r2SCAN": {"vacuum_step_hafnia_less_silica_eV": -1.885, "slab_gap_eV": 3.961, "highest_filled_state_shares": {"O": 0.94, "Si": 0.02, "Hf": 0.01, "La": 0.03, "Dy": 0.0}, "lowest_empty_state_shares": {"O": 0.39, "Si": 0.0, "Hf": 0.61, "La": 0.0, "Dy": 0.0}, "threshold_shift_V": -0.501, "largest_force_left_eV_per_angstrom": 0.093, "dopants": {"Dy": {"effective_coordination_number": 5.81, "oxygen_bond_angstrom": 2.277, "share_of_its_oxygens_on_Si": 0.17, "share_of_its_oxygens_on_Hf": 0.75}, "La": {"effective_coordination_number": 5.01, "oxygen_bond_angstrom": 2.41, "share_of_its_oxygens_on_Si": 0.56, "share_of_its_oxygens_on_Hf": 0.44}}, "Si_O_Si_bridges": 41, "oxygens_on_one_Si": 14, "O_O_bonds": 0}, "structure_from_the_learned_potentials": {"cell_angstrom": [10.5, 10.5, 30.0], "elements": "O Si Si Si O O O Si O O O Si Si O Si O Si Si Si O Si O O Si O O O Si Si O O O O O Si O O Si O O Si O O O O Si O O Si O O O O Si O Si O O O Si Si O O Si O O O O O O O O Hf O O Hf O O O O Hf O O Hf Hf O Hf O O O Hf O Hf O O O O O Hf O Hf O O O Hf O O Hf O O Hf Hf O O Hf O O O O Hf Hf O O O O Hf O Hf O O Hf O O O Hf O O O Hf O Hf O O Hf O La O O O O Dy O O O La La O La O Dy O O La La", "tags": "11100011111001000110111001011001110001011000001100101011000001110010000121212211121221122211111221212111221211112122221122111122221211222222112111111111111111111111", "positions_angstrom": [[9.296, 1.907, 16.474], [8.173, 4.497, 10.633], [6.551, 7.147, 9.402], [1.159, 3.825, 6.234], [6.919, 7.622, 6.25], [6.469, 1.469, 6.471], [9.865, 4.454, 10.249], [2.333, 5.762, 13.553], [4.509, 3.477, 15.118], [7.466, 0.672, 11.467], [3.232, 8.76, 11.187], [8.874, 3.632, 6.559], [10.361, 4.846, 8.735], [8.772, 2.146, 14.162], [3.841, 4.795, 6.038], [1.033, 4.197, 7.821], [7.846, 0.888, 7.148], [8.136, 1.372, 10.157], [4.421, 9.312, 10.25], [4.77, 3.497, 5.639], [8.109, 2.747, 15.564], [9.739, 1.076, 10.214], [4.761, 2.166, 17.495], [8.081, 8.376, 7.133], [1.217, 0.791, 8.471], [2.583, 6.183, 15.135], [1.856, 8.238, 7.651], [5.113, 2.253, 15.914], [0.414, 0.062, 9.667], [8.982, 2.022, 6.853], [10.392, 9.069, 9.103], [0.723, 2.371, 14.51], [5.552, 8.1, 10.277], [2.328, 4.102, 13.434], [2.26, 1.358, 7.368], [3.602, 4.779, 7.637], [3.718, 9.927, 8.861], [10.056, 1.397, 15.002], [2.317, 4.683, 5.445], [7.76, 2.979, 10.138], [4.178, 10.246, 14.202], [7.567, 8.204, 8.693], [1.594, 2.268, 6.219], [10.159, 4.002, 5.608], [4.715, 6.122, 5.716], [6.066, 3.047, 6.522], [5.639, 10.15, 13.445], [5.06, 0.137, 10.888], [0.318, 7.854, 8.127], [0.245, 6.421, 8.9], [1.378, 0.041, 10.962], [8.157, 9.908, 6.592], [3.057, 0.088, 13.083], [4.162, 3.597, 8.579], [1.544, 8.855, 17.007], [5.951, 0.682, 12.125], [7.372, 3.883, 5.998], [3.384, 2.216, 8.18], [7.768, 0.681, 8.734], [3.17, 9.232, 7.485], [5.41, 7.195, 6.726], [4.082, 3.916, 10.136], [7.314, 5.825, 10.08], [2.168, 9.636, 12.053], [5.585, 6.609, 8.241], [2.811, 0.039, 6.591], [4.281, 0.895, 15.403], [9.612, 7.793, 7.006], [8.996, 4.578, 7.882], [4.389, 8.449, 6.794], [5.712, 3.369, 8.094], [5.552, 2.128, 12.619], [4.237, 10.474, 24.126], [1.718, 1.504, 16.754], [5.71, 10.475, 22.741], [3.019, 10.477, 20.42], [2.945, 8.731, 24.498], [8.23, 6.973, 22.547], [9.024, 7.744, 15.973], [9.8, 5.265, 20.714], [8.445, 10.451, 20.342], [8.233, 3.474, 22.548], [2.128, 6.999, 18.825], [4.238, 3.474, 24.129], [6.822, 5.227, 23.033], [0.64, 5.239, 17.0], [3.019, 3.29, 20.457], [5.705, 6.975, 22.739], [0.138, 1.724, 24.549], [0.138, 8.725, 24.551], [5.839, 1.996, 19.24], [9.764, 3.811, 18.736], [8.543, 3.55, 20.4], [4.274, 1.54, 20.391], [2.162, 5.234, 20.807], [2.984, 10.475, 22.54], [5.385, 8.723, 24.554], [1.77, 8.683, 20.797], [9.49, 3.474, 24.129], [7.1, 8.662, 20.735], [1.571, 5.229, 23.027], [1.808, 1.697, 20.938], [1.937, 3.505, 18.777], [1.152, 8.782, 12.899], [1.575, 1.726, 23.026], [0.454, 6.977, 22.736], [9.534, 10.091, 18.422], [6.825, 1.724, 23.034], [5.128, 5.349, 17.173], [9.498, 1.67, 20.292], [5.714, 8.865, 19.204], [8.606, 6.904, 20.419], [5.71, 3.475, 22.742], [7.156, 5.243, 20.88], [1.574, 8.727, 23.024], [0.459, 10.476, 22.735], [0.136, 5.226, 24.552], [5.383, 5.226, 24.555], [3.55, 6.215, 12.649], [2.803, 10.408, 16.989], [9.487, 6.975, 24.129], [8.236, 10.468, 22.548], [4.308, 8.896, 20.764], [6.059, 8.486, 17.274], [4.858, 6.906, 19.357], [0.574, 8.712, 18.999], [2.982, 3.477, 22.545], [9.492, 10.472, 24.128], [8.196, 5.227, 24.502], [8.198, 1.727, 24.503], [0.758, 5.221, 19.065], [2.942, 5.23, 24.498], [7.176, 3.472, 18.807], [7.059, 1.796, 20.915], [6.823, 8.725, 23.032], [2.978, 6.984, 22.542], [0.457, 3.477, 22.736], [2.946, 1.727, 24.497], [4.234, 6.976, 24.127], [5.386, 1.724, 24.555], [3.202, 7.153, 20.496], [6.727, 1.932, 15.824], [8.196, 8.724, 24.505], [6.008, 5.233, 18.898], [7.592, 6.505, 18.665], [8.012, 9.657, 16.594], [4.089, 9.983, 18.502], [1.662, 0.034, 18.911], [10.005, 10.316, 15.056], [9.636, 8.761, 20.565], [0.251, 1.799, 18.46], [3.571, 9.137, 15.252], [0.703, 6.017, 13.375], [6.873, 0.149, 18.903], [0.618, 8.065, 14.889], [3.947, 7.147, 16.784], [8.151, 4.305, 15.705], [10.359, 3.922, 12.847], [10.043, 6.955, 18.786], [8.986, 5.846, 16.987], [4.793, 3.905, 19.825], [8.22, 4.551, 12.22], [2.257, 3.701, 15.926], [4.589, 4.137, 12.31]]}, "structure_after_r2SCAN": {"cell_angstrom": [10.5, 10.5, 30.0], "elements": "O Si Si Si O O O Si O O O Si Si O Si O Si Si Si O Si O O Si O O O Si Si O O O O O Si O O Si O O Si O O O O Si O O Si O O O O Si O Si O O O Si Si O O Si O O O O O O O O Hf O O Hf O O O O Hf O O Hf Hf O Hf O O O Hf O Hf O O O O O Hf O Hf O O O Hf O O Hf O O Hf Hf O O Hf O O O O Hf Hf O O O O Hf O Hf O O Hf O O O Hf O O O Hf O Hf O O Hf O La O O O O Dy O O O La La O La O Dy O O La La", "tags": "11100011111001000110111001011001110001011000001100101011000001110010000121212211121221122211111221212111221211112122221122111122221211222222112111111111111111111111", "positions_angstrom": [[9.326, 1.86, 16.289], [8.156, 4.49, 10.605], [6.553, 7.147, 9.396], [1.159, 3.825, 6.234], [6.919, 7.622, 6.25], [6.469, 1.469, 6.471], [9.851, 4.446, 10.238], [2.365, 5.733, 13.426], [4.539, 3.461, 14.994], [7.506, 0.635, 11.446], [3.269, 8.746, 11.166], [8.874, 3.632, 6.559], [10.361, 4.846, 8.735], [8.779, 2.048, 13.975], [3.841, 4.795, 6.038], [1.033, 4.197, 7.821], [7.846, 0.888, 7.148], [8.154, 1.365, 10.145], [4.446, 9.313, 10.228], [4.77, 3.497, 5.639], [8.143, 2.688, 15.367], [9.756, 1.083, 10.205], [4.809, 2.139, 17.353], [8.081, 8.376, 7.133], [1.217, 0.791, 8.471], [2.596, 6.154, 15.012], [1.856, 8.238, 7.651], [5.146, 2.228, 15.772], [0.417, 0.057, 9.655], [8.982, 2.022, 6.853], [10.392, 9.069, 9.103], [0.735, 2.296, 14.33], [5.577, 8.111, 10.273], [2.359, 4.077, 13.345], [2.26, 1.358, 7.368], [3.602, 4.779, 7.637], [3.718, 9.927, 8.861], [10.069, 1.32, 14.815], [2.317, 4.683, 5.445], [7.763, 2.966, 10.122], [4.21, 10.216, 14.096], [7.567, 8.204, 8.693], [1.594, 2.268, 6.219], [10.159, 4.002, 5.608], [4.715, 6.122, 5.716], [6.066, 3.047, 6.522], [5.673, 10.073, 13.365], [5.089, 0.149, 10.842], [0.318, 7.854, 8.127], [0.245, 6.421, 8.9], [1.395, 0.027, 10.933], [8.157, 9.908, 6.592], [3.072, 0.094, 13.016], [4.162, 3.597, 8.579], [1.557, 8.818, 16.846], [5.993, 0.649, 12.085], [7.372, 3.883, 5.998], [3.384, 2.216, 8.18], [7.768, 0.681, 8.734], [3.17, 9.232, 7.485], [5.41, 7.195, 6.726], [4.098, 3.904, 10.136], [7.309, 5.818, 10.063], [2.192, 9.618, 12.002], [5.585, 6.609, 8.241], [2.811, 0.039, 6.591], [4.312, 0.87, 15.285], [9.612, 7.793, 7.006], [8.996, 4.578, 7.882], [4.389, 8.449, 6.794], [5.712, 3.369, 8.094], [5.607, 2.074, 12.635], [4.316, 10.434, 23.942], [1.732, 1.443, 16.569], [5.788, 10.436, 22.557], [3.07, 10.44, 20.236], [3.023, 8.692, 24.314], [8.308, 6.934, 22.362], [8.997, 7.673, 15.846], [9.864, 5.226, 20.536], [8.502, 10.414, 20.153], [8.312, 3.435, 22.364], [2.183, 6.948, 18.632], [4.316, 3.435, 23.944], [6.9, 5.188, 22.848], [0.635, 5.216, 16.812], [3.063, 3.252, 20.264], [5.783, 6.936, 22.554], [0.217, 1.685, 24.365], [0.216, 8.686, 24.367], [5.895, 1.971, 19.076], [9.801, 3.777, 18.551], [8.598, 3.514, 20.216], [4.318, 1.5, 20.198], [2.209, 5.198, 20.627], [3.063, 10.436, 22.356], [5.464, 8.684, 24.37], [1.823, 8.641, 20.609], [9.568, 3.435, 23.945], [7.161, 8.624, 20.561], [1.65, 5.19, 22.843], [1.864, 1.663, 20.754], [1.98, 3.472, 18.577], [1.198, 8.741, 12.84], [1.653, 1.687, 22.841], [0.532, 6.938, 22.552], [9.571, 10.069, 18.254], [6.903, 1.685, 22.85], [5.26, 5.329, 16.989], [9.549, 1.635, 20.116], [5.755, 8.833, 19.046], [8.67, 6.874, 20.246], [5.788, 3.436, 22.558], [7.222, 5.201, 20.711], [1.652, 8.688, 22.84], [0.537, 10.437, 22.551], [0.214, 5.187, 24.367], [5.461, 5.186, 24.37], [3.595, 6.184, 12.546], [2.824, 10.365, 16.829], [9.566, 6.936, 23.944], [8.314, 10.429, 22.364], [4.36, 8.856, 20.597], [6.089, 8.452, 17.112], [4.906, 6.863, 19.192], [0.615, 8.682, 18.811], [3.061, 3.438, 22.36], [9.571, 10.433, 23.944], [8.274, 5.188, 24.318], [8.277, 1.688, 24.319], [0.801, 5.186, 18.876], [3.021, 5.191, 24.314], [7.23, 3.444, 18.624], [7.12, 1.768, 20.736], [6.901, 8.686, 22.848], [3.056, 6.945, 22.358], [0.535, 3.438, 22.552], [3.024, 1.688, 24.313], [4.313, 6.937, 23.943], [5.464, 1.685, 24.37], [3.243, 7.114, 20.308], [6.755, 1.903, 15.666], [8.274, 8.685, 24.32], [6.056, 5.201, 18.741], [7.637, 6.485, 18.515], [8.019, 9.606, 16.408], [4.114, 9.917, 18.333], [1.696, 0.008, 18.74], [9.998, 10.242, 14.897], [9.695, 8.735, 20.396], [0.273, 1.757, 18.266], [3.626, 9.099, 15.141], [0.741, 5.99, 13.23], [6.908, 0.106, 18.738], [0.59, 7.967, 14.777], [4.007, 7.105, 16.615], [8.241, 4.248, 15.467], [10.369, 3.901, 12.736], [10.091, 6.919, 18.624], [8.98, 5.77, 16.839], [4.846, 3.865, 19.66], [8.2, 4.534, 12.191], [2.264, 3.646, 15.768], [4.678, 4.114, 12.289]]}, "notes_on_the_results": {"known_limit": "Where our DFT code holds a lanthanide's 4f shell in the core, it uses pslibrary's PAW files with an added f projector. That projector was set by agreement with VASP, so a repeat in VASP isn't wholly independent. "}, "run_times": ["melt and quench of 2 cells with the learned potential PET-MAD, 64 runs (164 atoms): 2,838 to 6,521 s each on 4 vCPUs (AMD EPYC, Intel Xeon).", "r²SCAN relaxation in our DFT code, 127 runs (164 atoms): 148 to 838 s each on 16 vCPUs (AMD EPYC, Intel Xeon).", "HSE06 single point in our DFT code, 4 runs (164 atoms): 502 to 893 s each on 16 vCPUs (AMD EPYC, Intel Xeon)."]}